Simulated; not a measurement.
{"formula": "Ag2SiTe3", "space_group": "Imm2", "property": "electric field gradients and quadrupole couplings", "method": {"name": "r²SCAN+rVV10", "program": "dft", "known_error": "In our tests on 74 crystals, 83 quadrupole couplings of various elements lay typically 10% from the measured ones, and within 25% four times in five, though small ones can be far off."}, "notes": ["The gradients are for atoms at rest. Vzz is the tensor's principal value of largest size. A site's number counts its element's sites in the structure's order.", "Spin–orbit coupling is left out, which can move the gradients at and beside Te. In our tests it moved some heavy elements' by next to nothing, and Bi's in Bi₂Se₃ by over half.", "The remaining notes are on the crystal's structure and ground state.", "r²SCAN+rVV10 puts Cu's and Ag's filled d levels too high, so such a compound's gap is typically 0.6 to 1.1 eV too narrow, and can close."], "caution": "Some of these results are doubtful; see the notes after them.", "values": {"sites": {"Ag": {"Vzz_1e21_V_per_m2": 2.17, "asymmetry": 0.89, "Vzz_axis": "at 86° to its shortest bond (to Te)"}, "Si": {"Vzz_1e21_V_per_m2": -2.78, "asymmetry": 0.83}, "Te1": {"Vzz_1e21_V_per_m2": -45.5, "asymmetry": 0.82}, "Te2": {"Vzz_1e21_V_per_m2": 43.0, "asymmetry": 0.14}}}, "structure": {"cell": {"a": 4.319, "b": 13.006, "c": 6.396}, "sites": [["Ag", "4d", 0, 0.3395, 0], ["Si", "2a", 0, 0, 0.0283], ["Te", "2b", 0, 0.5, 0.2849], ["Te", "4d", 0, 0.1613, 0.2361]], "relaxed_in": "r²SCAN+rVV10", "starting_structure": "a calculated one, made by putting other elements into a structure from the Materials Project or the Crystallography Open Database and relaxing it with the learned potential PET-OMat"}, "ground_state": {"method": "r²SCAN+rVV10", "program": "dft", "energy_above_hull_meV_per_atom": 40, "magnetic_order": "none"}, "notes_on_the_results": {"notes": ["By Löwdin's projections, Ag's d orbitals hold 9.89 electrons, and dxy + dx²−y² − (dxz + dyz)/2 − dz² is 0.00, with z along the axis of Vzz. These counts move charge from anions to cations, so they compare only between sites with like neighbours, and to about 0.03 electron. A positive imbalance makes Vzz more positive, but uneven p orbitals, which aren't counted, often outweigh it.", "At Si, Te1 and Te2, a coarser mesh of k-points may change the gradient by up to a quarter, or by 0.04 × 10²¹ V/m² where it is small.", "Where the asymmetry is near 1, Vzz's sign and axis say little.", "The remaining notes are on the crystal's structure and ground state.", "Another structure of this formula, one built by analogy with a form of Ag₂SiS₃, in space group P2_1/c, lies 25 meV per atom below the crystal."]}, "run_times": {"this_property": ["r²SCAN+rVV10 single point with electric field gradients, 2 runs (6 atoms): 17 s (1,080 k-points) and 27 s (2,560 k-points) on 16 vCPUs (AMD EPYC).", "r²SCAN+rVV10 single point (6 atoms, 480 k-points): 43 s on 4 vCPUs (AMD EPYC).", "Together these used 15 vCPU-minutes."]}}